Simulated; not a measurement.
{"formula": "K3Au3Bi2", "space_group": "R-3m", "property": "Bader charges", "method": {"name": "r²SCAN+rVV10, with Bader's analysis of the density", "program": "our DFT code", "known_error": "In our tests on over 100 crystals, our DFT code's and VASP's mean charges of an element differed by 0.01 e in the median, and by about 0.3 e at most, in perchlorates, where our DFT code's match a calculation with all the electrons."}, "notes": ["A Bader charge is not an oxidation state: in a salt it's usually smaller, and in an alloy it also counts how the atoms share the space.", "Our own script averages the atoms' charges, and gives any maximum of the density on a bond between two like atoms of a non-metal or metalloid to those atoms.", "The values leave out spin–orbit coupling.", "The remaining notes are on the crystal's structure and ground state.", "The ground state's two gaps alone don't show whether spin–orbit coupling has inverted the bands.", "Without spin–orbit coupling, the gap in r²SCAN+rVV10 of a compound of Pb, Bi or Po can be far wider than the real one, as it is in PbTe and Bi₂Te₃.", "With spin–orbit coupling a gap in r²SCAN+rVV10 is usually too narrow, unless the bands are inverted, so it needn't be nearer the real one than the gap without."], "structure": {"cell": {"a": 6.153, "c": 21.991}, "sites": [["K", "3a", 0, 0, 0], ["K", "6c", 0, 0, 0.4231], ["Au", "9d", 0.5, 0, 0.5], ["Bi", "6c", 0, 0, 0.2637]], "relaxed_in": "r²SCAN+rVV10", "starting_structure": "a calculated one, made by putting other elements into a structure from the Materials Project or the Crystallography Open Database and relaxing it with the learned potential PET-OMat"}, "values": {"mean_charges_e": {"K": 0.77, "Au": -0.49, "Bi": -0.41}, "mean_basin_volumes_Å3": {"K": 22.0, "Au": 29.1, "Bi": 43.5}}, "ground_state": {"method": "r²SCAN+rVV10", "program": "our DFT code", "energy_above_hull_meV_per_atom": 0, "magnetic_order": "none"}, "run_times": {"this_property": ["Our DFT code, r²SCAN+rVV10 single point with Bader charges (8 atoms, 196 k-points): 20 s on 4 vCPUs (Intel Xeon)."]}}